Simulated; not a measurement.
{"formula": "C17H16Cl2FePdS2", "space_group": "P-1", "property": "relaxed structure and formation energy", "method": {"name": "r²SCAN+rVV10", "program": "dft", "known_error": "On molecular and organic crystals with hydrogen in our tests, none with a Hubbard U, it put 14 formation energies 0.1 eV per atom below their measured enthalpies, and made volumes 5% too small, on average. Its competing phases and elements may have used any of our builds. Put on one zero, their energies agreed within 0.13 meV per atom in nine of ten, but about one magnetic run in fifty ended in another state."}, "notes": ["The hull is built from a list of measured and predicted phases of these elements, in the same method. Most of those were relaxed by a learned potential and then loosely by DFT, which in a few left the potential's cell as it was.", "In our tests the cohesive energies of 22 transition metals missed by 0.4 eV per atom on average, and a compound carries its elements' errors in proportion.", "The formation energy leaves out zero-point energy, which matters with so much hydrogen.", "The cohesive energy is relative to free atoms, and not to free molecules.", "An organic compound can lie far above the hull and still keep, since its bonds change only over high barriers.", "The groups are judged by their atoms' distances, and leave out bonds to metals.", "A label such as C1 counts that element's sites, in the structure's order.", "Our list of phases has no other structure of this formula, so none was compared."], "caution": "Some of these results are doubtful; see the notes after them.", "structure": {"cell": {"a": 5.806, "b": 8.519, "c": 17.538, "alpha": 91.56, "beta": 95.37, "gamma": 102.8}, "sites": [["Fe", "2i", 0.1742, 0.1126, 0.1979], ["Pd", "2i", 0.0626, 0.6691, 0.2194], ["C", "2i", 0.0155, 0.2292, 0.4828], ["C", "2i", 0.0372, 0.7941, 0.7355], ["C", "2i", 0.0232, 0.8231, 0.4441], ["C", "2i", 0.0554, 0.961, 0.7234], ["C", "2i", 0.0399, 0.9757, 0.1004], ["C", "2i", 0.0489, 0.1411, 0.0875], ["C", "2i", 0.1299, 0.6809, 0.5544], ["C", "2i", 0.1794, 0.0211, 0.3021], ["C", "2i", 0.212, 0.786, 0.4096], ["C", "2i", 0.2044, 0.2896, 0.2818], ["C", "2i", 0.2775, 0.9628, 0.1246], ["C", "2i", 0.3192, 0.6461, 0.5194], ["C", "2i", 0.2882, 0.2298, 0.104], ["C", "2i", 0.3403, 0.1763, 0.3051], ["C", "2i", 0.3622, 0.6988, 0.4468], ["C", "2i", 0.3713, 0.6926, 0.0579], ["C", "2i", 0.4316, 0.1202, 0.1267], ["H", "2i", 0.0996, 0.8063, 0.9292], ["H", "2i", 0.0916, 0.1089, 0.5855], ["H", "2i", 0.1142, 0.1234, 0.9054], ["H", "2i", 0.0954, 0.6357, 0.6102], ["H", "2i", 0.1618, 0.201, 0.4551], ["H", "2i", 0.1782, 0.7371, 0.7562], ["H", "2i", 0.2119, 0.0581, 0.7328], ["H", "2i", 0.1905, 0.6426, 0.0329], ["H", "2i", 0.2748, 0.4165, 0.2751], ["H", "2i", 0.3494, 0.3587, 0.1029], ["H", "2i", 0.4716, 0.5993, 0.066], ["H", "2i", 0.3802, 0.8508, 0.8559], ["H", "2i", 0.4339, 0.5782, 0.5493], ["H", "2i", 0.4654, 0.7847, 0.0229], ["H", "2i", 0.5099, 0.6735, 0.4187], ["H", "2i", 0.471, 0.7998, 0.6787], ["S", "2i", 0.2797, 0.843, 0.3163], ["S", "2i", 0.3736, 0.788, 0.1512], ["Cl", "2i", 0.1381, 0.4947, 0.8844], ["Cl", "2i", 0.252, 0.4198, 0.7087]], "relaxed_in": "r²SCAN+rVV10", "before_relaxation": {"source": "a measured one from the Crystallography Open Database", "space_group": "P-1", "cell": {"a": 5.872, "b": 8.669, "c": 17.882, "alpha": 91.82, "beta": 94.21, "gamma": 102.01}, "sites": [["Fe", "2i", 0.1898, 0.1014, 0.1992], ["Pd", "2i", 0.0563, 0.6624, 0.2187], ["C", "2i", 0.0143, 0.2257, 0.4863], ["C", "2i", 0.0214, 0.8042, 0.7333], ["C", "2i", 0.0239, 0.8189, 0.4409], ["C", "2i", 0.0447, 0.9692, 0.7235], ["C", "2i", 0.06, 0.9751, 0.1013], ["C", "2i", 0.0822, 0.1386, 0.0908], ["C", "2i", 0.1308, 0.6888, 0.551], ["C", "2i", 0.1798, 0.0079, 0.301], ["C", "2i", 0.2072, 0.7779, 0.4055], ["C", "2i", 0.2155, 0.2724, 0.2843], ["C", "2i", 0.2878, 0.9511, 0.1249], ["C", "2i", 0.3141, 0.6478, 0.5156], ["C", "2i", 0.3188, 0.2147, 0.1075], ["C", "2i", 0.3426, 0.1571, 0.3054], ["C", "2i", 0.3523, 0.6923, 0.4428], ["C", "2i", 0.3532, 0.6782, 0.0578], ["C", "2i", 0.4486, 0.0988, 0.1288], ["H", "2i", 0.0387, 0.8123, 0.9245], ["H", "2i", 0.0732, 0.1238, 0.584], ["H", "2i", 0.0767, 0.1021, 0.9058], ["H", "2i", 0.1052, 0.659, 0.5997], ["H", "2i", 0.1369, 0.1982, 0.4626], ["H", "2i", 0.1419, 0.7548, 0.7487], ["H", "2i", 0.181, 0.0466, 0.7315], ["H", "2i", 0.1987, 0.6653, 0.0335], ["H", "2i", 0.2764, 0.3801, 0.2823], ["H", "2i", 0.3795, 0.3222, 0.1051], ["H", "2i", 0.3922, 0.5765, 0.0628], ["H", "2i", 0.3919, 0.8835, 0.8575], ["H", "2i", 0.4111, 0.5905, 0.5405], ["H", "2i", 0.4631, 0.7421, 0.0284], ["H", "2i", 0.4749, 0.6649, 0.4191], ["H", "2i", 0.4982, 0.8254, 0.6805], ["S", "2i", 0.2743, 0.8291, 0.3134], ["S", "2i", 0.3638, 0.7729, 0.1495], ["Cl", "2i", 0.1413, 0.4943, 0.881], ["Cl", "2i", 0.2442, 0.4267, 0.7077]]}}, "values": {"formation_energy_eV_per_atom": -0.048, "energy_above_hull_meV_per_atom": 202, "cohesive_energy_eV_per_atom": 4.83, "band_gap_eV": 1.63, "gap_is_direct": true, "least_direct_gap_eV": 1.63, "density_g_per_cm3": 2.04, "volume_Å3_per_atom": 10.78, "magnetic_order": "none", "covalent_groups_of_non_metals_per_formula_unit": {"C11H9S": 1, "C6H7S": 1}, "dimensions_of_bonding": 0, "is_polar": false, "nearest_neighbours_Å": {"C–H": 1.08, "C–C": 1.39, "C–S": 1.76, "Fe–C": 2.01, "Pd–S": 2.3, "Pd–Cl": 2.31}, "neighbours": {"Fe": "10 C at 2.01 to 2.05 Å", "Pd": "2 S at 2.30 and 2.32 Å and 2 Cl at 2.31 and 2.32 Å [PdS₂Cl₂ square, angles 82 to 94°]", "C1, C3, C7, C12 and C15": "1 H at 1.08 to 1.09 Å and 2 C at 1.39 Å (C–C–C 119 to 120°)", "C2, C4, C5, C6, C10, C13, C14 and C17": "1 H at 1.08 Å, 2 C at 1.42 to 1.44 Å (C–C–C 107 to 109°) and 1 Fe at 2.02 to 2.05 Å", "C8 and C11": "2 C at 1.43 to 1.44 Å (109° apart), 1 S at 1.76 Å and 1 Fe at 2.01 Å", "C9": "2 C at 1.39 Å (121° apart) and 1 S at 1.77 Å", "C16": "3 H at 1.09 Å and 1 S at 1.80 Å", "H1, H2, H3, H4, H5, H6, H7, H8, H9, H10, H11, H12, H13, H14, H15 and H16": "1 C at 1.08 to 1.09 Å", "S1 and S2": "2 C at 1.76 to 1.80 Å (100 to 106° apart) and 1 Pd at 2.30 to 2.32 Å", "Cl1 and Cl2": "1 Pd at 2.31 to 2.32 Å"}, "shortest_distances_of_other_pairs_Å": {"Fe–Pd": 3.72}, "lowest_mixture_of_other_formulas": [{"formula": "CH4", "space_group": "I-43m", "share_of_atoms": 0.513, "formation_energy_eV_per_atom": -0.258, "structure_is_from": "the Materials Project"}, {"formula": "C", "share_of_atoms": 0.333}, {"formula": "FeCl3", "space_group": "R-3", "share_of_atoms": 0.068, "formation_energy_eV_per_atom": -1.153, "structure_is_from": "the Materials Project"}, {"formula": "PdS", "space_group": "P4_2/m", "share_of_atoms": 0.034, "formation_energy_eV_per_atom": -0.469, "structure_is_from": "the Materials Project"}, {"formula": "FeS2", "space_group": "Pnnm", "share_of_atoms": 0.026, "formation_energy_eV_per_atom": -0.57, "structure_is_from": "the Materials Project"}, {"formula": "PdS2", "space_group": "Pbca", "share_of_atoms": 0.026, "formation_energy_eV_per_atom": -0.343, "structure_is_from": "the Materials Project"}], "energy_above_that_mixture_meV_per_atom": 202}, "measured": ["Measured at an unlisted temperature: a = 5.872 Å, b = 8.669 Å, c = 17.882 Å, α = 91.82°, β = 94.21° and γ = 102.01° (Gibson et al., Organometallics, 2004; COD 4076268). The relaxed volume is 5.2% smaller. In the measured cell, the relaxed fractional coordinates put every atom but H within 0.25 Å of its measured place, and every H within 0.47 Å. A measured place of H is often rough, above all where it was found with X-rays, which hardly see H and put it too near the atom that it is bonded to."], "notes_on_the_results": {"notes": ["DFT reaches this structure both by itself and after a learned potential has taken the relaxation's first steps. No distortion of lower symmetry was looked for, except any that an order of spins or orbitals brings, so the crystal may be unstable against one.", "Its volume ends 5% smaller than in the measured structure from which it began. The calculation leaves out thermal and zero-point expansion.", "The strongest bonds, judged by their lengths, form separate FePdC₁₇H₁₆S₂Cl₂ groups, and the shortest contact between those is H–H at 2.10 Å. Between atoms other than H it is C–C at 3.38 Å.", "The formation energy is relative to ferromagnetic bcc Fe, fcc Pd (ferromagnetic in r²SCAN+rVV10, unlike the real metal; the moments lower that metal by about 10 meV per Pd atom), graphite, H₂ molecules, orthorhombic S₈ and Cl₂ molecules.", "The FeS₂ in the mixture lies 7 meV per atom below its usual form, which is in space group Pa-3 (COD 7700358).", "No moments survive from a start with parallel spins.", "The band gap is direct, at a point near k = (0.13, −0.27, 0.25). The valence bands are as high at Γ, to within 0.01 eV. Here k is in the reciprocal axes of the conventional cell.", "In our tests on crystals of molecules, so narrow a gap in r²SCAN+rVV10 was typically 40 to 50% narrower than HSE06's."]}, "run_times": {"relaxation_and_ground_state": ["The learned potential PET-OMat, first guess at the structure, which DFT may not use (78 atoms): 57 s on 4 vCPUs (AMD EPYC).", "r²SCAN+rVV10 single point, 2 runs (78 atoms, 12 k-points, spin-polarised): 14 to 26 s each on 16 vCPUs.", "r²SCAN+rVV10 relaxation, 4 runs (78 atoms): from 19 s (12 k-points, 2 steps) to 90 s (12 k-points, 13 steps) on 16 vCPUs (Intel Xeon), summing to 3.4 min.", "r²SCAN+rVV10 single point with band energies, 2 runs (78 atoms, 12 k-points): 35 s (bands at 59 k-points) and 35 s (bands at 46 k-points) on 16 vCPUs (Intel Xeon).", "Together these used 87 vCPU-minutes."]}}